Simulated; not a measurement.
{"formula": "Np2H4S", "space_group": "R-3m", "property": "relaxed structure and formation energy", "method": {"name": "r²SCAN", "program": "dft", "known_error": "On compounds of Pa to Cm in our tests, with or without rVV10, it missed over 50 measured formation enthalpies by 0.07 to 0.08 eV per atom and 147 volumes by 2.2% on average."}, "notes": ["A learned potential took the relaxation's first steps, and DFT finished it. No distortion of lower symmetry was looked for, except any that an order of spins or orbitals brings, so the crystal may be unstable against one.", "The values with spin–orbit coupling rest on a further run, with no atom moved and the spins started along c. All the others leave it out. With Pa to Cm we haven't tested the coupling's effect on the formation energy against measurement, and it can differ much between functionals and between programs.", "The hull is built from a list of measured and predicted phases of these elements, in the same method. Most of those were relaxed by a learned potential and then loosely by DFT, which in a few left the potential's cell as it was.", "In our tests the cohesive energies of Th to Cm missed by up to 1 eV per atom.", "The formation energy leaves out zero-point energy, which matters with so much hydrogen.", "A label such as H1 counts that element's sites, in the structure's order.", "Our list of phases has no other structure of this formula, so none was compared.", "A partly filled 5f shell has several states in r²SCAN, and a calculation can end in one that is up to 0.1 eV per atom above the lowest, with another gap and another ranking of the magnetic orders.", "The moments on neptunium are the spins alone, without the orbital moment, which opposes the spin and is usually as large or larger. The real moments on neptunium, and their order, may be quite different, or they may vanish.", "Neptunium has no stable isotope, so this crystal is radioactive.", "r²SCAN can choose the wrong magnetic order, or give one to a crystal that really has none."], "caution": "Some of these results are doubtful; see the notes after them.", "values": {"formation_energy_eV_per_atom": -0.989, "energy_above_hull_meV_per_atom": 47, "cohesive_energy_eV_per_atom": 3.99, "band_gap_eV": 0.38, "gap_is_direct": false, "least_direct_gap_eV": 0.41, "density_g_per_cm3": 9.39, "volume_Å3_per_atom": 12.89, "magnetic_order": "antiferromagnetic", "kind_of_order_is_decided_in_this_method": true, "net_moment_μB_per_formula_unit": 0.0, "formation_energy_with_spin_orbit_eV_per_atom": -0.952, "band_gap_with_spin_orbit_eV": 0.31, "dimensions_of_bonding": 3, "is_polar": false, "nearest_neighbours_Å": {"Np–H": 2.23, "H–S": 2.89}, "neighbours": {"Np": "7 H (3 at 2.23, 1 at 2.31 and 3 at 2.43 Å) and 3 S at 2.91 Å", "H1": "4 Np (1 at 2.31 and 3 at 2.43 Å)", "H2": "3 Np at 2.23 Å", "S": "2 H at 2.89 Å and 6 Np at 2.91 Å"}, "shortest_distances_of_other_pairs_Å": {"Np–Np": 3.83}, "lowest_mixture_of_other_formulas": [{"formula": "NpH3", "space_group": "Pm-3n", "share_of_atoms": 0.571, "formation_energy_eV_per_atom": -0.632, "structure_is_by_analogy": true}, {"formula": "NpHS", "space_group": "P-6m2", "share_of_atoms": 0.429, "formation_energy_eV_per_atom": -1.575, "structure_is_from": "Alexandria"}], "energy_above_that_mixture_meV_per_atom": 47}, "structure": {"cell": {"a": 3.834, "c": 21.261}, "sites": [["Np", "6c", 0, 0, 0.2445], ["H", "6c", 0, 0, 0.1359], ["H", "6c", 0, 0, 0.4331], ["S", "3a", 0, 0, 0]], "relaxed_in": "r²SCAN", "before_relaxation": {"source": "a calculated one from the Alexandria database", "left_out_as_compressed": true, "compared_with": "the relaxed cell, which is over 3% larger"}}, "notes_on_the_results": {"notes": ["Through its 7 H and 3 S, Np shares faces with 6 Np, edges with 6 Np, and corners with 3 Np.", "The formation energy is relative to α-Np, H₂ molecules and orthorhombic S₈.", "A distortion to a lower symmetry shifts atoms by up to 0.01 Å, which is averaged out in the structure that is given.", "The band gap is indirect, from the zone-boundary point k = (0, 0, 1.5) to the zone-boundary point k = (0, 0.5, 1). The least direct gap lies at the zone-boundary point k = (0, 0.5, 1). r²SCAN puts the filled 5f levels of neptunium too high and the empty ones too low, so the real gap may be much wider than r²SCAN's. Here k is in the reciprocal axes of the conventional cell.", "Spin–orbit coupling changes the gap by at most a third, and on average narrows the direct gaps by under a third of the least one, so the bands are taken not to be inverted by it."]}, "run_times": {"relaxation_and_ground_state": ["The learned potential PET-OMat, first guess at the structure, which DFT may not use (7 atoms): 16 s on 4 vCPUs (AMD EPYC).", "r²SCAN single point, 5 runs (spin-polarised): from 20 s (7 atoms, 400 k-points, light settings) to 40 s (14 atoms, 200 k-points, light settings) on 4 vCPUs (Intel Xeon), summing to 2.5 min.", "r²SCAN single point, 13 runs (spin-polarised): from 13 s (14 atoms, 200 k-points, light settings) to 2.0 min (14 atoms, 480 k-points) on 16 vCPUs, summing to 12 min.", "r²SCAN relaxation, 3 runs (spin-polarised, 8 steps): from 21 s (7 atoms, 500 k-points) to 77 s (14 atoms, 100 k-points) on 16 vCPUs, summing to 2.7 min.", "r²SCAN single point with band energies, 2 runs (7 atoms, 500 k-points, spin-polarised): 35 s (bands at 10 k-points) and 53 s (bands at 340 k-points) on 16 vCPUs (Intel Xeon).", "r²SCAN single point with band energies (7 atoms, 147 k-points, bands at 10 k-points, spin-polarised): 86 s on 4 vCPUs (Intel Xeon).", "r²SCAN+SOC single point with band energies, 2 runs (7 atoms, 147 k-points): 83 s (bands at 10 k-points) and 1.8 min (with a search for the band edges over many further k-points) on 16 vCPUs (Intel Xeon).", "Together these used 5.4 vCPU-hours."]}}